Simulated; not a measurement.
{"material": "HfZn₂ on diamond(111)", "family": "contacts to diamond", "design": {"semiconductor": "diamond", "face": "(111)", "contact": "HfZn2", "termination": null}, "name": "HfZn₂ on diamond(111)", "semiconductor": "diamond", "semiconductor_face": "(111)", "contact": "HfZn2", "contact_structure": "relaxed from COD 7221109", "contact_space_group": "Fd-3m", "spin": "none, so any magnetic order is left out", "terminating_element": null, "segregated_element": null, "method": "Periodic cells of alternating semiconductor and contact, each with two interfaces and its own orientation of the contact, which takes the strain. The learned potential PET-MAD chose each cell's endings and arrangement. Our DFT code then relaxed all but the semiconductor's middle in r²SCAN (PAW, 480 eV). A barrier joins r²SCAN's Fermi level to the bulk's HSE06 band edges through the electrostatic potential in that middle, with spin–orbit coupling in the valence edge. It and the interface energy are means of the cell's two interfaces. The interface energy is against the bulk semiconductor and the strained contact, whose strain energy is the learned potential's, at the chemical potentials given, which are in the middle of any range that is left free, and against the pure element for any added atoms. That with no reservoir has each cell at the potentials that favour it least, of those that the two crystals allow. A relaxation has settled once its forces are under 0.12 eV/Å and the next step promises under 0.03 eV, or once they are under 0.35 eV/Å and two steps have gained under 0.03 eV.", "check_against_measurements": {"summary": "This method failed its comparison with measurements on such contacts. Against published hole barriers of 38 contacts on bare or terminated diamond, it was 0.62 eV off (root mean square), and 0.31 eV too high on average. The difference between two contacts or terminations was 0.66 eV off, which ties with the 0.67 eV of predicting none. Compounds and interface energies are unchecked. That comparison came before terminated faces were made to keep their order, and a rerun of most of those cases was no better. The calculated gap is 5.30 eV, against a measured 5.47 (as quoted by Baumann and Nemanich, Journal of Applied Physics 83, 2072, 1998). So these values are this method's, and aren't known to be a real contact's.", "properties": {}}, "notes": ["every interface is clean and at 0 K; the search lets the outer 3 to 4 Å of each crystal mix, which for a reactive metal can take up most or all of the contact, as that may be only 11 Å thick", "the search is short and can miss the lowest arrangement, and the barriers have no image lowering or band bending", "the k-mesh is shifted to leave out the zone's centre, so states at a band's very edge aren't sampled; a negative barrier means that the Fermi level lies in the band, and its size is rough", "VASP supplied the band edges' small steps from the k-mesh to the true extrema, and the spin–orbit shift"], "electron_barrier_eV": 4.1, "hole_barrier_eV": 1.2, "hse06_band_gap_eV": 5.3, "interface_energy_J_per_m2": 2.32, "interface_energy_with_no_reservoir_J_per_m2": 2.53, "values_are": "means over the cells", "cells_without_a_result": 0, "barrier_standard_error_eV": 0.1, "barrier_standard_error_is": "from the 0.14 eV by which such a contact's cells usually scatter", "chemical_potentials_against_the_elements_eV": {"C": 0.0, "Hf": -0.38, "Zn": -0.19}, "cells": [{"contact_face": "(111)", "contact_strains_percent": [-2.2, -2.2], "area_angstrom2": 22.0, "formula": "C80Hf8Zn13", "electron_barrier_eV": 4.01, "hole_barrier_eV": 1.28, "interface_energy_J_per_m2": 2.32, "k_mesh": [6, 6, 1], "largest_force_eV_per_angstrom": 0.15, "relaxation_settled": true, "thickest_mixed_layer_angstrom": 0.0, "contact_atoms": 21, "contact_atoms_over_3.6_angstrom_from_the_semiconductors": 15, "structure_from_the_learned_potential": {"lattice_angstrom": [[5.035, 0.0, 0.0], [-2.518, 4.361, 0.0], [-1.264, 0.716, 35.66]], "species": ["Zn", "Zn", "Zn", "Hf", "Zn", "Hf", "C", "C", "C", "C", "C", "C", "C", "C", "C", "C", "C", "C", "C", "C", "C", "C", "C", "C", "C", "C", "C", "C", "C", "C", "C", "C", "C", "C", "C", "C", "C", "C", "C", "C", "C", "C", "C", "C", "C", "C", "C", "C", "C", "C", "C", "C", "C", "C", "C", "C", "C", "C", "C", "C", "C", "C", "C", "C", "C", "C", "C", "C", "C", "C", "C", "C", "C", "C", "C", "C", "C", "C", "C", "C", "C", "C", "C", "C", "C", "C", "Hf", "Zn", "Hf", "Zn", "Zn", "Zn", "Hf", "Zn", "Hf", "Zn", "Zn", "Zn", "Hf", "Zn", "Hf"], "cartesian_positions_angstrom": [[2.521, 2.923, -14.651], [3.786, 0.729, -14.65], [1.251, 0.73, -14.651], [0.003, 2.91, -12.594], [0.002, 0.006, -12.577], [2.519, 1.458, -12.262], [-0.001, 4.344, -10.546], [-1.238, 2.194, -10.548], [1.245, 2.193, -10.546], [0.005, 0.001, -10.493], [0.004, 2.908, -10.064], [2.523, 2.917, -10.045], [3.788, 0.724, -10.051], [1.253, 0.725, -10.045], [-0.002, 2.906, -8.48], [2.512, 2.905, -8.471], [1.262, 0.73, -8.474], [3.771, 0.731, -8.476], [-0.001, 1.455, -7.971], [-1.259, 3.635, -7.975], [1.253, 3.637, -7.972], [2.515, 1.456, -7.961], [-0.005, 1.453, -6.424], [-1.266, 3.636, -6.424], [1.253, 3.639, -6.423], [2.514, 1.456, -6.416], [2.512, 4.364, -5.906], [-1.26, 2.182, -5.909], [1.25, 2.185, -5.911], [2.51, 0.002, -5.907], [-1.26, 2.18, -4.368], [5.035, 0.0, -4.365], [1.26, 2.181, -4.37], [2.518, -0.006, -4.369], [1.262, 0.726, -3.857], [0.002, 2.902, -3.854], [3.775, 0.723, -3.854], [2.516, 2.907, -3.856], [1.259, 0.727, -2.313], [0.0, 2.907, -2.313], [3.777, 0.727, -2.313], [2.518, 2.907, -2.313], [2.518, 1.454, -1.799], [1.259, 3.634, -1.799], [0.0, 1.454, -1.799], [-1.259, 3.634, -1.799], [2.518, 1.454, -0.257], [1.259, 3.634, -0.257], [0.0, 1.454, -0.257], [-1.259, 3.634, -0.257], [-1.259, 2.18, 0.257], [-2.518, 4.361, 0.257], [1.259, 2.18, 0.257], [0.0, 4.361, 0.257], [-1.259, 2.18, 1.799], [-2.518, 4.361, 1.799], [1.259, 2.18, 1.799], [0.0, 4.361, 1.799], [0.0, 2.907, 2.313], [1.259, 0.727, 2.313], [2.518, 2.907, 2.313], [3.777, 0.727, 2.313], [-0.001, 2.905, 3.857], [1.256, 0.728, 3.861], [2.518, 2.905, 3.854], [3.774, 0.723, 3.859], [-1.262, 3.634, 4.37], [-0.005, 1.452, 4.367], [2.517, 1.454, 4.37], [1.259, 3.629, 4.373], [-1.262, 3.625, 5.909], [0.0, 1.45, 5.913], [2.514, 1.446, 5.917], [1.253, 3.628, 5.918], [-1.258, 2.178, 6.415], [2.518, 4.352, 6.414], [-0.009, 4.35, 6.42], [1.26, 2.175, 6.422], [3.779, 2.168, 7.988], [2.509, 4.362, 7.99], [2.529, 0.005, 7.995], [1.258, 2.179, 8.012], [3.778, 0.726, 8.436], [0.013, 2.9, 8.487], [2.504, 2.896, 8.487], [1.257, 0.74, 8.487], [-1.26, 3.626, 10.215], [3.774, 0.721, 10.526], [1.257, 2.175, 10.541], [5.025, 0.0, 12.599], [3.773, 2.166, 12.599], [2.524, -0.0, 12.601], [1.255, 2.173, 14.137], [-1.263, 3.629, 14.692], [3.773, 0.722, 15.234], [1.255, 0.724, 16.802], [2.514, 2.903, 16.804], [-0.002, 2.904, 16.803], [3.773, 0.72, 18.377], [1.255, 2.176, 18.916], [-1.263, 3.631, 19.474]]}, "structure_relaxed_in_r2scan": {"lattice_angstrom": [[5.035, 0.0, 0.0], [-2.518, 4.361, 0.0], [-1.237, 0.71, 35.733]], "species": ["Zn", "Zn", "Zn", "Hf", "Zn", "Hf", "C", "C", "C", "C", "C", "C", "C", "C", "C", "C", "C", "C", "C", "C", "C", "C", "C", "C", "C", "C", "C", "C", "C", "C", "C", "C", "C", "C", "C", "C", "C", "C", "C", "C", "C", "C", "C", "C", "C", "C", "C", "C", "C", "C", "C", "C", "C", "C", "C", "C", "C", "C", "C", "C", "C", "C", "C", "C", "C", "C", "C", "C", "C", "C", "C", "C", "C", "C", "C", "C", "C", "C", "C", "C", "C", "C", "C", "C", "C", "C", "Hf", "Zn", "Hf", "Zn", "Zn", "Zn", "Hf", "Zn", "Hf", "Zn", "Zn", "Zn", "Hf", "Zn", "Hf"], "cartesian_positions_angstrom": [[2.509, 2.928, -14.662], [3.78, 0.73, -14.662], [1.241, 0.731, -14.663], [-0.004, 2.914, -12.681], [-0.003, 0.006, -12.572], [2.513, 1.461, -12.272], [0.002, 4.349, -10.54], [-1.243, 2.191, -10.541], [1.244, 2.192, -10.538], [0.002, 0.003, -10.503], [0.0, 2.912, -10.047], [2.519, 2.924, -10.046], [3.791, 0.723, -10.045], [1.248, 0.723, -10.044], [-0.002, 2.906, -8.475], [2.514, 2.906, -8.475], [1.26, 0.731, -8.473], [3.772, 0.73, -8.475], [-0.003, 1.454, -7.971], [-1.261, 3.635, -7.975], [1.254, 3.635, -7.972], [2.516, 1.456, -7.967], [-0.002, 1.455, -6.422], [-1.261, 3.636, -6.425], [1.254, 3.635, -6.424], [2.515, 1.453, -6.42], [2.514, 4.361, -5.912], [-1.262, 2.183, -5.911], [1.256, 2.182, -5.909], [2.514, -0.001, -5.907], [-1.26, 2.179, -4.367], [5.035, -0.0, -4.368], [1.26, 2.178, -4.367], [2.518, -0.001, -4.363], [1.257, 0.727, -3.854], [0.0, 2.904, -3.855], [3.777, 0.727, -3.853], [2.517, 2.907, -3.856], [1.259, 0.727, -2.313], [0.0, 2.907, -2.313], [3.777, 0.727, -2.313], [2.518, 2.907, -2.313], [2.518, 1.454, -1.799], [1.259, 3.634, -1.799], [0.0, 1.454, -1.799], [-1.259, 3.634, -1.799], [2.518, 1.454, -0.257], [1.259, 3.634, -0.257], [0.0, 1.454, -0.257], [-1.259, 3.634, -0.257], [-1.259, 2.18, 0.257], [-2.518, 4.361, 0.257], [1.259, 2.18, 0.257], [0.0, 4.361, 0.257], [-1.259, 2.18, 1.799], [-2.518, 4.361, 1.799], [1.259, 2.18, 1.799], [0.0, 4.361, 1.799], [0.0, 2.907, 2.313], [1.259, 0.727, 2.313], [2.518, 2.907, 2.313], [3.777, 0.727, 2.313], [-0.002, 2.906, 3.855], [1.258, 0.724, 3.856], [2.516, 2.905, 3.855], [3.774, 0.725, 3.856], [-1.261, 3.632, 4.366], [-0.001, 1.452, 4.367], [2.516, 1.452, 4.368], [1.258, 3.631, 4.369], [-1.26, 3.633, 5.912], [0.0, 1.454, 5.917], [2.517, 1.451, 5.917], [1.256, 3.633, 5.917], [-1.26, 2.182, 6.418], [2.518, 4.358, 6.417], [-0.005, 4.358, 6.423], [1.26, 2.18, 6.418], [3.776, 2.171, 7.987], [2.507, 4.371, 7.987], [2.529, 0.009, 7.993], [1.259, 2.183, 7.991], [3.778, 0.731, 8.445], [0.014, 2.9, 8.484], [2.503, 2.903, 8.485], [1.258, 0.746, 8.486], [-1.253, 3.633, 10.217], [3.78, 0.727, 10.515], [1.263, 2.18, 10.624], [5.031, 0.004, 12.605], [3.784, 2.167, 12.607], [2.535, 0.003, 12.607], [1.261, 2.181, 14.114], [-1.244, 3.626, 14.706], [3.789, 0.721, 15.269], [1.269, 0.722, 16.838], [2.528, 2.902, 16.838], [0.01, 2.903, 16.838], [3.784, 0.723, 18.408], [1.264, 2.178, 18.971], [-1.24, 3.624, 19.563]]}}, {"contact_face": "(111)", "contact_strains_percent": [-2.2, -2.2], "area_angstrom2": 22.0, "formula": "C72Hf8Zn13", "electron_barrier_eV": 4.18, "hole_barrier_eV": 1.11, "interface_energy_J_per_m2": 2.33, "k_mesh": [6, 6, 1], "largest_force_eV_per_angstrom": 0.244, "relaxation_settled": true, "thickest_mixed_layer_angstrom": 0.0, "contact_atoms": 21, "contact_atoms_over_3.6_angstrom_from_the_semiconductors": 15, "structure_from_the_learned_potential": {"lattice_angstrom": [[5.035, 0.0, 0.0], [-2.518, 4.361, 0.0], [-2.53, -0.013, 33.704]], "species": ["Zn", "Zn", "Zn", "Hf", "Zn", "Hf", "C", "C", "C", "C", "C", "C", "C", "C", "C", "C", "C", "C", "C", "C", "C", "C", "C", "C", "C", "C", "C", "C", "C", "C", "C", "C", "C", "C", "C", "C", "C", "C", "C", "C", "C", "C", "C", "C", "C", "C", "C", "C", "C", "C", "C", "C", "C", "C", "C", "C", "C", "C", "C", "C", "C", "C", "C", "C", "C", "C", "C", "C", "C", "C", "C", "C", "C", "C", "C", "C", "C", "C", "Hf", "Zn", "Hf", "Zn", "Zn", "Zn", "Hf", "Zn", "Hf", "Zn", "Zn", "Zn", "Hf", "Zn", "Hf"], "cartesian_positions_angstrom": [[2.538, 0.01, -12.645], [5.031, 0.009, -12.644], [3.786, 2.168, -12.647], [1.269, 2.181, -10.625], [3.784, 0.73, -10.538], [-1.249, 3.634, -10.271], [0.025, 2.898, -8.495], [2.51, 2.897, -8.493], [1.267, 0.746, -8.496], [3.783, 0.725, -8.445], [0.007, 1.453, -7.986], [-1.248, 3.633, -7.984], [2.526, 1.452, -7.982], [1.266, 3.634, -7.983], [-1.251, 3.636, -6.424], [0.009, 1.456, -6.416], [2.524, 1.454, -6.411], [1.264, 3.635, -6.413], [3.784, 2.18, -5.914], [2.525, 4.364, -5.91], [2.524, 0.003, -5.907], [1.265, 2.182, -5.908], [-1.257, 2.184, -4.369], [0.006, 0.001, -4.365], [1.263, 2.18, -4.363], [2.519, 0.002, -4.364], [1.262, 0.725, -3.849], [0.004, 2.91, -3.852], [3.78, 0.728, -3.851], [2.522, 2.909, -3.854], [1.259, 0.727, -2.313], [0.0, 2.907, -2.313], [3.777, 0.727, -2.313], [2.518, 2.907, -2.313], [2.518, 1.454, -1.799], [1.259, 3.634, -1.799], [0.0, 1.454, -1.799], [-1.259, 3.634, -1.799], [2.518, 1.454, -0.257], [1.259, 3.634, -0.257], [0.0, 1.454, -0.257], [-1.259, 3.634, -0.257], [-1.259, 2.18, 0.257], [-2.518, 4.361, 0.257], [1.259, 2.18, 0.257], [0.0, 4.361, 0.257], [-1.259, 2.18, 1.799], [-2.518, 4.361, 1.799], [1.259, 2.18, 1.799], [0.0, 4.361, 1.799], [0.0, 2.907, 2.313], [1.259, 0.727, 2.313], [2.518, 2.907, 2.313], [3.777, 0.727, 2.313], [-0.004, 2.906, 3.849], [1.256, 0.73, 3.857], [2.518, 2.904, 3.846], [3.775, 0.73, 3.849], [1.257, 3.635, 4.357], [2.519, 1.454, 4.365], [-0.005, 1.457, 4.364], [-1.259, 3.633, 4.363], [1.253, 3.636, 5.902], [2.512, 1.454, 5.908], [-0.003, 1.455, 5.91], [-1.261, 3.637, 5.911], [-0.003, 4.364, 6.413], [-2.524, 4.362, 6.414], [1.255, 2.182, 6.41], [3.772, 2.18, 6.43], [-0.006, 4.363, 7.981], [-2.524, 4.364, 7.984], [1.255, 2.182, 7.981], [-1.265, 2.181, 7.99], [1.253, 0.726, 8.439], [2.495, 2.92, 8.494], [3.77, 0.706, 8.495], [0.011, 2.917, 8.494], [-1.262, 2.176, 10.272], [1.254, 0.723, 10.541], [1.254, 3.628, 10.63], [2.503, 1.442, 12.645], [-1.261, 3.643, 12.647], [0.008, 1.443, 12.647], [1.255, 3.629, 14.175], [-1.264, 2.174, 14.74], [1.256, 0.718, 15.283], [-0.002, 2.901, 16.85], [2.514, 2.901, 16.851], [3.773, 0.719, 16.851], [1.255, 0.719, 18.418], [1.254, 3.627, 18.964], [-1.264, 2.171, 19.531]]}, "structure_relaxed_in_r2scan": {"lattice_angstrom": [[5.035, 0.0, 0.0], [-2.518, 4.361, 0.0], [-2.549, 0.007, 33.752]], "species": ["Zn", "Zn", "Zn", "Hf", "Zn", "Hf", "C", "C", "C", "C", "C", "C", "C", "C", "C", "C", "C", "C", "C", "C", "C", "C", "C", "C", "C", "C", "C", "C", "C", "C", "C", "C", "C", "C", "C", "C", "C", "C", "C", "C", "C", "C", "C", "C", "C", "C", "C", "C", "C", "C", "C", "C", "C", "C", "C", "C", "C", "C", "C", "C", "C", "C", "C", "C", "C", "C", "C", "C", "C", "C", "C", "C", "C", "C", "C", "C", "C", "C", "Hf", "Zn", "Hf", "Zn", "Zn", "Zn", "Hf", "Zn", "Hf", "Zn", "Zn", "Zn", "Hf", "Zn", "Hf"], "cartesian_positions_angstrom": [[2.548, 0.001, -12.653], [5.038, 0.004, -12.655], [3.795, 2.161, -12.653], [1.272, 2.178, -10.636], [3.786, 0.726, -10.523], [-1.252, 3.634, -10.284], [0.033, 2.893, -8.492], [2.497, 2.892, -8.492], [1.265, 0.758, -8.492], [3.782, 0.728, -8.435], [0.003, 1.452, -7.984], [-1.254, 3.635, -7.999], [2.526, 1.453, -7.982], [1.265, 3.639, -7.984], [-1.263, 3.633, -6.426], [-0.007, 1.451, -6.417], [2.516, 1.451, -6.416], [1.254, 3.634, -6.418], [3.772, 2.181, -5.913], [2.513, 4.359, -5.917], [2.513, -0.002, -5.915], [1.254, 2.178, -5.913], [-1.263, 2.181, -4.364], [-0.001, -0.001, -4.369], [1.257, 2.18, -4.37], [2.512, -0.004, -4.365], [1.255, 0.729, -3.856], [0.0, 2.903, -3.855], [3.774, 0.723, -3.855], [2.512, 2.907, -3.856], [1.259, 0.727, -2.313], [0.0, 2.907, -2.313], [3.777, 0.727, -2.313], [2.518, 2.907, -2.313], [2.518, 1.454, -1.799], [1.259, 3.634, -1.799], [0.0, 1.454, -1.799], [-1.259, 3.634, -1.799], [2.518, 1.454, -0.257], [1.259, 3.634, -0.257], [0.0, 1.454, -0.257], [-1.259, 3.634, -0.257], [-1.259, 2.18, 0.257], [-2.518, 4.361, 0.257], [1.259, 2.18, 0.257], [0.0, 4.361, 0.257], [-1.259, 2.18, 1.799], [-2.518, 4.361, 1.799], [1.259, 2.18, 1.799], [0.0, 4.361, 1.799], [0.0, 2.907, 2.313], [1.259, 0.727, 2.313], [2.518, 2.907, 2.313], [3.777, 0.727, 2.313], [-0.004, 2.909, 3.854], [1.256, 0.731, 3.86], [2.511, 2.911, 3.853], [3.771, 0.733, 3.855], [1.254, 3.64, 4.364], [2.516, 1.46, 4.371], [-0.007, 1.458, 4.368], [-1.264, 3.634, 4.366], [1.252, 3.64, 5.909], [2.509, 1.461, 5.92], [-0.008, 1.458, 5.916], [-1.265, 3.639, 5.914], [-0.008, 4.365, 6.413], [-2.523, 4.365, 6.413], [1.249, 2.187, 6.419], [3.771, 2.187, 6.43], [-0.007, 4.362, 7.979], [-2.517, 4.362, 7.979], [1.255, 2.175, 7.984], [-1.263, 2.18, 8.001], [1.256, 0.725, 8.435], [2.487, 2.922, 8.49], [3.773, 0.695, 8.488], [0.023, 2.922, 8.488], [-1.263, 2.179, 10.282], [1.252, 0.727, 10.522], [1.249, 3.636, 10.632], [2.492, 1.45, 12.65], [-1.274, 3.651, 12.651], [0.002, 1.448, 12.652], [1.25, 3.634, 14.12], [-1.279, 2.187, 14.746], [1.244, 0.731, 15.31], [-0.013, 2.91, 16.874], [2.505, 2.91, 16.874], [3.764, 0.729, 16.874], [1.248, 0.728, 18.438], [1.252, 3.632, 19.002], [-1.277, 2.185, 19.627]]}}], "notes_on_the_results": {"notes": ["the search could add or remove atoms at the chemical potentials given, as if from a reservoir, and the interface energy includes what that gained; had the two crystals been their only source, with pure elements left over, the same cells would give 2.53 J/m², or less if those elements reacted in turn"]}, "run_times": ["structure search with the learned potential PET-MAD, 2 runs (93 to 101 atoms): 575 to 848 s each on 16 vCPUs (AMD EPYC).", "r²SCAN relaxation in our DFT code, 2 runs (93 to 101 atoms): 199 to 215 s each on 16 vCPUs (AMD EPYC, Intel Xeon).", "r²SCAN single point in our DFT code (101 atoms): 179 s on 16 vCPUs (AMD EPYC).", "r²SCAN single point in our DFT code (93 atoms): 92 s on 16 vCPUs (AMD EPYC)."]}